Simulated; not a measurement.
{"material": "BiGa₀.₇₅Sc₀.₂₅O₃/KSbO₃ on BiGa₀.₇₅Sc₀.₂₅O₃(001)", "family": "junctions of perovskite oxides", "design": {"substrate": "BiGa0.75Sc0.25O3", "face": "001", "first": "BiGa0.75Sc0.25O3", "second": "KSbO3"}, "method": "PAW at 520 eV. Each layer is relaxed in r²SCAN as a strained bulk crystal. Its band edges are those of a dielectric-dependent hybrid, which is PBE0 with its share of exact exchange set once to the inverse of the layer's electronic permittivity in r²SCAN. r²SCAN adds the shifts from a finer k-mesh and from spin–orbit coupling. The potentials at the atoms of an r²SCAN superlattice line up the two layers, whose middles are held while the interfaces relax, and the barriers are the mean of its two interfaces'.", "check_against_measurements": {"summary": "The barrier for holes was compared with five measured junctions (Schafranek et al., 2011; Treske et al., 2015; Baniecki et al., 2017; Kim et al., 2019; Hoffmann et al., 2026), which are too few for a verdict. Two of the five are photoemission values that their authors think 0.3 and 0.4 eV too small, and two more junctions were left out since laboratories disagree. Its mean error was 0.58 eV in a value, more than the measured values' mean size of 0.34 eV, and 0.43 eV in a change between two junctions, which beats predicting no change (0.73 eV) only through one of the five. Two barriers calculated as 1.1 eV were measured as 0.16 and 0.30 eV, and one calculated as −0.54 eV as 0.15 eV. HSE06, which hadn't been chosen beforehand, did better on the same five, with 0.37 eV in a value and 0.16 eV in a change. The barrier for electrons did worse than predicting no change, with a mean error of 1.2 eV on six junctions, whose values were derived from valence offsets and gaps, or from tunnelling fits that their authors call underestimates (Kim et al., 2017 and 2019; Cho et al., 2021). Alloys and the gaps are unchecked.", "properties": {"barrier for holes": {"bar": "missed, with too few cases, an error in a change of 0.43 eV, against a bar of 0.35 and 0.73 for predicting no change, and an error in a value of 0.58 eV, against a bar of 0.17", "least_change_taken_as_resolved": "0.75 eV"}}, "failed": {"barrier for electrons": "an error in a change of 0.83 eV, against a bar of 0.13 and 0.27 for predicting no change"}}, "no_result": "The superlattice has next to no gap in r²SCAN, so electrons cross between its layers, and its potential doesn't give the offsets.", "run_times": ["r²SCAN relaxation of a strained layer in the DFT code, 4 runs (20 atoms): 40 to 98 s each on 16 vCPUs (Intel Xeon).", "r²SCAN bands and permittivity of a strained layer in the DFT code, 2 runs (20 atoms): 145 to 264 s each on 16 vCPUs (Intel Xeon).", "r²SCAN, HSE06, dielectric-dependent hybrid and spin–orbit levels of a strained layer in the DFT code, 2 runs (20 atoms): 187 to 313 s each on 16 vCPUs (Intel Xeon).", "r²SCAN relaxation of the superlattice (120 atoms): 532 s on 16 vCPUs (Intel Xeon)."]}